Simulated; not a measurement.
{"formula": "Ra2SnO4", "space_group": "I4/mmm", "property": "relaxed structure and formation energy", "method": {"name": "r²SCAN", "program": "dft", "known_error": "On oxides and halides in our tests, it missed measured formation enthalpies by 0.07 eV per atom and volumes by 1% on average."}, "notes": ["A learned potential took the relaxation's first steps, and DFT finished it. No distortion of lower symmetry was looked for, except any that an order of spins or orbitals brings, so the crystal may be unstable against one.", "The values with spin–orbit coupling rest on a further run, with no atom moved. All the others leave it out.", "The hull is built from a list of measured and predicted phases of these elements, in the same method. Most of those were relaxed by a learned potential and then loosely by DFT, which in a few left the potential's cell as it was.", "A label such as O1 counts that element's sites, in the structure's order.", "The formation energy is relative to bcc Ra, grey Sn and O₂ molecules.", "Our list of phases has no other structure of this formula, so none was compared.", "Nearly all the compounds of Ra from which the hull is built are copies of like elements' compounds, so a missing competing phase is likelier than usual.", "Radium has no stable isotope, so this crystal is radioactive.", "The gap in r²SCAN is typically 20 to 30% too narrow, by our tests."], "structure": {"cell": {"a": 4.216, "c": 13.74}, "sites": [["Ra", "4e", 0, 0, 0.3542], ["Sn", "2a", 0, 0, 0], ["O", "4c", 0, 0.5, 0], ["O", "4e", 0, 0, 0.1501]], "relaxed_in": "r²SCAN", "before_relaxation": {"source": "a guess, made by putting other elements into another crystal's structure, with its cell estimated from like compounds, by learned potentials and a fit to DFT's volumes", "space_group": "I4/mmm", "cell": {"a": 4.263, "c": 13.709}, "sites": [["Ra", "4e", 0, 0, 0.3537], ["Sn", "2a", 0, 0, 0], ["O", "4c", 0, 0.5, 0], ["O", "4e", 0, 0, 0.1531]]}}, "values": {"formation_energy_eV_per_atom": -2.492, "energy_above_hull_meV_per_atom": 0, "cohesive_energy_eV_per_atom": 5.0, "band_gap_eV": 2.95, "gap_is_direct": false, "least_direct_gap_eV": 3.34, "density_g_per_cm3": 8.63, "volume_Å3_per_atom": 17.45, "magnetic_order": "none", "formation_energy_with_spin_orbit_eV_per_atom": -2.489, "band_gap_with_spin_orbit_eV": 2.94, "least_direct_gap_with_spin_orbit_eV": 3.25, "dimensions_of_bonding": 3, "is_polar": false, "nearest_neighbours_Å": {"Sn–O": 2.06, "Ra–O": 2.8}, "neighbours": {"Ra": "9 O (1 at 2.80, 4 at 2.91 and 4 at 2.98 Å)", "Sn": "6 O (2 at 2.06 and 4 at 2.11 Å) [SnO₆ octahedron]", "O1": "2 Sn at 2.11 Å (180° apart) and 4 Ra at 2.91 Å", "O2": "1 Sn at 2.06 Å and 5 Ra (1 at 2.80 and 4 at 2.98 Å)"}, "shortest_distances_of_other_pairs_Å": {"Ra–Sn": 3.59}, "lowest_mixture_of_other_formulas": [{"formula": "Ra3Sn2O7", "space_group": "I4/mmm", "share_of_atoms": 0.857, "formation_energy_eV_per_atom": -2.441, "structure_is_by_analogy": true}, {"formula": "RaO", "space_group": "Fm-3m", "share_of_atoms": 0.143, "formation_energy_eV_per_atom": -2.527, "structure_is_by_analogy": true}], "energy_above_that_mixture_meV_per_atom": -39}, "notes_on_the_results": {"notes": ["Through its 9 O, Ra shares faces with 5 Ra and 4 Sn, edges with 4 Ra, and corners with 8 Ra and 1 Sn. Through its 6 O, Sn shares faces with 8 Ra, and corners with 2 Ra and 4 Sn (Sn–O–Sn 180°).", "The relaxed crystal is itself among the listed phases, one built by analogy with a form of Ba₂SnO₄.", "No moments survive from a start with parallel spins.", "The band gap is indirect, from a point near k = (0.31, 0.01, 0) to Γ. The least direct gap lies at Γ. Here k is in the reciprocal axes of the conventional cell."]}, "run_times": {"relaxation_and_ground_state": ["The learned potential PET-MAD, first guess at the structure, which DFT may not use (7 atoms): 16 s on 4 vCPUs (AMD EPYC).", "r²SCAN single point, 3 runs (7 atoms): from 4 s (75 k-points) to 12 s (72 k-points, spin-polarised) on 4 vCPUs (AMD EPYC), summing to 22 s.", "r²SCAN relaxation (7 atoms, 72 k-points, 7 steps): 22 s on 4 vCPUs (AMD EPYC).", "r²SCAN single point with band energies, 3 runs (7 atoms, 72 k-points): from 6 s (bands at 54 k-points) to 7 s (bands at 15 k-points) on 4 vCPUs, summing to 19 s.", "r²SCAN+SOC single point with band energies (7 atoms, 75 k-points, bands at 9 k-points): 17 s on 4 vCPUs (AMD EPYC).", "Together these used 6.4 vCPU-minutes."]}}